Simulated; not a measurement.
{"formula": "InSiP3", "space_group": "Pnma", "property": "point defect", "of": {"defect": "O on P's site", "site": ["P", "4c", 0.1296, 0.25, 0.1011]}, "method": {"name": "r²SCAN supercell at one k-point, searched from several starting structures in PBEsol, corrected for its size, and set against HSE06's band edges", "program": "VASP 6.6.1, with our DFT code for the band edges and the permittivity, and pydefect 0.10.1 for the correction"}, "notes": ["Charges from +1 to −1 were calculated, in a supercell of 80 atoms whose images lie 12.2 Å apart. There, at one mean-value k-point, away from Γ, VASP relaxed twelve defect structures with PBEsol, and then, with r²SCAN, the best at each charge that the defect held. A relaxation stops, often at its first step in the second functional, once it is predicted to gain under 4 meV more in the first or 8 meV in the second, and that gain is counted. One that runs out of steps may have up to 50 meV left. The size correction (after Kumagai and Oba) uses a static permittivity of 19 to 27 by axis. Of two sites it is on the one that is lowest at a charge of +1, by 0.66 eV in PBEsol. Its other charges were started only there, and on another site its levels may differ.", "O₂ is taken as no richer than at 1000 K and 1 bar, and all else is at 0 K.", "Only the nearest neighbours are listed, so longer bonds may be left out."], "caution": "Some of these results are doubtful; see the notes after them.", "values": {"host_band_gap_eV": 0.51, "stable_charges": [1, 0], "transition_levels": [{"charges": "+1/0", "above_valence_band_eV": 0.49, "below_conduction_band_eV": 0.01, "kind": "shallow donor"}], "formation_energy_with_fermi_level_at_valence_band_top_eV": {"+1": 1.75, "0": 2.24}, "formation_energy_with_fermi_level_in_mid_gap_eV": 2.0, "growth_for_these_energies": {"favours_the_defect": "most", "chemical_potentials_from_elements_at_0_K_eV": {"O": -4.29, "P": 0.0}, "in_equilibrium_with": ["the phases into which the crystal would decompose, in its place", "solid SiP₂ from the Materials Project", "solid SiO₂ from the Materials Project"]}}, "structure": {"cell": {"a": 6.124, "b": 10.182, "c": 6.58}, "sites": [["In", "4a", 0, 0, 0], ["Si", "4c", 0.0005, 0.25, 0.4199], ["P", "4c", 0.1296, 0.25, 0.1011], ["P", "8d", 0.0968, 0.0665, 0.5927]], "relaxed_in": "r²SCAN", "starting_structure": "a calculated one from the Alexandria database"}, "ground_state": {"method": "r²SCAN", "program": "our DFT code", "energy_above_hull_meV_per_atom": 19, "magnetic_order": "none"}, "notes_on_the_results": {"notes": ["Aligned by the mean electrostatic potential, HSE06's valence-band top lies 0.19 eV below r²SCAN's, and its conduction-band bottom 0.14 eV above r²SCAN's, whose gap is 0.18 eV with the supercell's settings. Unless it is said below, a deep level stays put while those edges move, so its depth changes by that edge's shift.", "The level (+1/0) is shallow: no deeper state of its electron was found by a search that began in PBEsol, and a hydrogen-like model with a calculated band mass of 0.41 free-electron masses binds it by roughly 0.01 eV.", "At a charge of +1, it has 2 Si at 1.71 Å, where P had 2 Si at 2.24 to 2.28 Å, and lies 0.7 Å off the site.", "These energies put the crystal 19 meV per atom above its competing phases of other formulas, which is within the functional's error, so it is taken as level with them, which narrows the chemical potentials' range or fixes them.", "With the Fermi level at the valence-band top, the formation energy is 2.91 eV at a charge of −1. By these runs that charge is never stable, and in a larger cell the defect may not keep it.", "The remaining notes are on the crystal's structure and ground state.", "In r²SCAN, a gap as narrow as this crystal's is often half the real one, or less."], "on_the_method": {"known_error": "Twenty donors' levels were 0.15 eV from measured ones on average, but the seven deeper than 0.1 eV were 0.4 off and the worst 1.4; formation energies were 0.5 eV off for Schottky and Frenkel pairs, nearly all in halides, and a like calculation of neutral oxygen vacancies was 0.8 eV off."}}, "run_times": {"this_property": ["Our DFT code, r²SCAN single point (20 atoms, 24 k-points): 14 s on 4 vCPUs (Intel Xeon).", "Our DFT code, HSE06 single point with band energies, 3 runs (20 atoms, 54 k-points): from 1.9 min (bands at 2 k-points) to 6.5 min (bands at 14 k-points) on 32 vCPUs (Intel Xeon), summing to 13 min.", "Our DFT code, r²SCAN single point with band energies (20 atoms, 75 k-points, bands at 4 k-points): 19 s on 4 vCPUs (Intel Xeon).", "Our DFT code, r²SCAN DFPT Γ-point phonons, permittivity and Born charges with their ground state (20 atoms, 90 k-points, 360-point k-mesh for the density and further k-points of its own for the field's response): 3.6 min on 16 vCPUs (Intel Xeon).", "pydefect, finite-size charge corrections, 11 runs: 2 s each on 4 vCPUs, summing to 22 s.", "Its runs, timed or not, include those on the perfect crystal, and any on an element, but not those behind its hull of competing phases."]}}